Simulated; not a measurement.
{"series": "Capture at the levels of Si_Ga–v_Ga in zinc-blende GaAs", "what_changes": "the charge", "about": "These values are gathered from the members' own records, and the series may have further members that aren't given here. A pair of members is compared in the methods that have both. The methods disagree on it if two put it in opposite orders, each by more than any stated margin, and it's otherwise too close to tell if one is within that margin. Signs are counted likewise. A percentage is null where the mean size is within the margin. Agreement between methods doesn't show that they're right.", "quantities": [{"quantity": "the level above the valence band, in eV", "methods_and_checks": ["DFT, in supercells of 120 to 224 sites, with the screened hybrid HSE06, r²SCAN with 1/ε∞ of exact exchange (DD-r²SCAN), the middle-range hybrid HISS and plain r²SCAN. Each has its own band edges and its own curves, along the line between the two charges' minima. A small v is a vacancy. HSE06's levels passed their lab check, missing 55 measured ones, mostly in Si, Ge and GaN, by 0.13 eV on average (10% of the gap), while HISS's and r²SCAN's failed it. HSE06's differences within a host missed by 0.14 eV, nearly their own mean size, its only three in oxides were about 0.4 eV too shallow, and no gate oxide or silicon nitride was checked."], "members": [{"member": "(0/-1)", "note": "Its own record has further notes.", "HSE06": 0.22, "DD-r²SCAN": 0.25, "HISS": 0.42, "r²SCAN": 0.09}, {"member": "(-1/-2)", "HSE06": 0.52, "DD-r²SCAN": 0.55, "HISS": 0.72, "r²SCAN": 0.38}], "agreement": {"margin": 0.03, "all methods": {"on_each_member's_sign": {"disagree": 0}, "on_each_pair's_order": {"disagree": 0}}, "DD-r²SCAN against HSE06": {"on_each_member's_sign": {"disagree": 0}, "on_each_pair's_order": {"disagree": 0}, "mean_difference": 0.03, "mean_absolute_difference_as_percent_of_the_mean_size": 8.1, "mean_absolute_difference_in_changes_between_members_as_percent_of_their_mean_size": 0.0}, "HISS against HSE06": {"on_each_member's_sign": {"disagree": 0}, "on_each_pair's_order": {"disagree": 0}, "mean_difference": 0.2, "mean_absolute_difference_as_percent_of_the_mean_size": 54.1, "mean_absolute_difference_in_changes_between_members_as_percent_of_their_mean_size": 0.0}, "r²SCAN against HSE06": {"on_each_member's_sign": {"disagree": 0}, "on_each_pair's_order": {"disagree": 0}, "mean_difference": -0.135, "mean_absolute_difference_as_percent_of_the_mean_size": 36.5, "mean_absolute_difference_in_changes_between_members_as_percent_of_their_mean_size": 3.3}}}, {"quantity": "the mean of the two charges' relaxation energies, in eV", "methods_and_checks": ["DFT, in supercells of 120 to 224 sites, with the screened hybrid HSE06, r²SCAN with 1/ε∞ of exact exchange (DD-r²SCAN), the middle-range hybrid HISS and plain r²SCAN. Each has its own band edges and its own curves, along the line between the two charges' minima. A small v is a vacancy. These missed their lab check: 20 in HSE06, mostly in GaN, were too large by 0.17 eV on average (53% of their mean), as an offset and not a factor, though changes within a host were good to 28%."], "members": [{"member": "(0/-1)", "note": "Its own record has further notes. HSE06's and DD-r²SCAN's rest on an extended curve."}, {"member": "(-1/-2)", "note": "DD-r²SCAN's rests on an extended curve."}]}, {"quantity": "the classical barrier to capturing an electron, in eV, where the level is in the gap and the curves give one under 2.5", "methods_and_checks": ["DFT, in supercells of 120 to 224 sites, with the screened hybrid HSE06, r²SCAN with 1/ε∞ of exact exchange (DD-r²SCAN), the middle-range hybrid HISS and plain r²SCAN. Each has its own band edges and its own curves, along the line between the two charges' minima. A small v is a vacancy. These missed their lab check: half of 16 in HSE06 were 0.12 to 2.3 eV where the measured activation energy is under 0.09, so a high one doesn't show that the real capture is slow."], "members": [{"member": "(0/-1)", "note": "Its own record has further notes. HSE06's is 1.3 to 2.3, by where the extension begins. HISS's rests on an extended curve. In HSE06 the range of the electron's barrier includes an extension from a point at which two orbitals seem to mix, which tends to be too high."}, {"member": "(-1/-2)", "note": "HSE06's, DD-r²SCAN's and HISS's rest on an extended curve."}]}, {"quantity": "the classical barrier to capturing a hole, in eV, where the level is in the gap and the curves give one under 2.5", "methods_and_checks": ["DFT, in supercells of 120 to 224 sites, with the screened hybrid HSE06, r²SCAN with 1/ε∞ of exact exchange (DD-r²SCAN), the middle-range hybrid HISS and plain r²SCAN. Each has its own band edges and its own curves, along the line between the two charges' minima. A small v is a vacancy. These missed their lab check: half of 16 in HSE06 were 0.12 to 2.3 eV where the measured activation energy is under 0.09, so a high one doesn't show that the real capture is slow."], "members": [{"member": "(0/-1)", "note": "Its own record has further notes. HSE06's, DD-r²SCAN's, HISS's and r²SCAN's rest on an extended curve.", "HSE06": 0.01, "DD-r²SCAN": 0.02, "HISS": 0.06, "r²SCAN": 0.02}, {"member": "(-1/-2)", "note": "HSE06's is 0.3 to 0.5, by where the extension begins. r²SCAN's rests on an extended curve."}]}]}